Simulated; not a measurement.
{"formula": "NaGa2Br3", "space_group": "I4/mmm", "property": "Bader charges", "method": {"name": "r²SCAN+rVV10, with Bader's analysis of the density", "program": "our DFT code", "known_error": "In our tests on over 100 crystals, our DFT code's and VASP's mean charges of an element differed by 0.01 e in the median, and by about 0.3 e at most, in perchlorates, where our DFT code's match a calculation with all the electrons."}, "notes": ["Sites are numbered by element in the order of the structure's list, and are given only where an element's atoms differ by 0.05 e or more.", "A Bader charge is not an oxidation state: in a salt it's usually smaller, and in an alloy it also counts how the atoms share the space.", "Our own script averages the atoms' charges, and gives any maximum of the density on a bond between two like atoms of a non-metal or metalloid to those atoms.", "The remaining notes are on the crystal's structure and ground state.", "The gap of a halide in r²SCAN+rVV10 is typically 25 to 35% too narrow, by our tests."], "values": {"mean_charges_e": {"Na": 0.88, "Ga": 0.66, "Br": -0.73}, "charges_of_unlike_sites_e": {"Br1": -0.79, "Br2": -0.7}, "mean_basin_volumes_Å3": {"Na": 9.8, "Ga": 23.8, "Br": 38.1}}, "structure": {"cell": {"a": 4.32, "c": 18.42}, "sites": [["Na", "2a", 0, 0, 0], ["Ga", "4e", 0, 0, 0.3361], ["Br", "2b", 0, 0, 0.5], ["Br", "4e", 0, 0, 0.1559]], "relaxed_in": "r²SCAN+rVV10", "starting_structure": "a calculated one from the Alexandria database"}, "ground_state": {"method": "r²SCAN+rVV10", "program": "our DFT code", "energy_above_hull_meV_per_atom": 147, "magnetic_order": "none"}, "run_times": {"this_property": ["Our DFT code, r²SCAN+rVV10 single point with Bader charges (6 atoms, 243 k-points): 10 s on 4 vCPUs (Intel Xeon)."]}}